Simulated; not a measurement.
{"formula": "SrLaSbTe", "space_group": "R3m", "property": "point defect", "of": {"defect": "Mg on La's site"}, "method": {"name": "r²SCAN+rVV10 supercell at one k-point, searched from several starting structures in PBEsol, corrected for its size, and set against HSE06's band edges", "program": "VASP 6.6.1, with our DFT code for the band edges and the permittivity, and pydefect 0.10.1 for the correction", "known_error": "Twenty-four acceptors' levels were 0.26 eV from measured ones on average, and mostly too deep; formation energies were 0.5 eV off for Schottky and Frenkel pairs, nearly all in halides, and a like calculation of neutral oxygen vacancies was 0.8 eV off."}, "notes": ["Charges from +1 to −1 were calculated, in a supercell of 48 atoms whose images lie 12.4 Å apart. There, at one mean-value k-point, away from Γ, VASP relaxed eight defect structures with PBEsol, and then, with r²SCAN+rVV10, the best at each charge that the defect held. A relaxation stops, often at its first step in the second functional, once it is predicted to gain under 4 meV more in the first or 8 meV in the second, and that gain is counted. One that runs out of steps may have up to 50 meV left. The size correction (after Kumagai and Oba) uses a static permittivity of 14.7 to 19.0 by axis.", "Only the nearest neighbours are listed, so longer bonds may be left out.", "The remaining notes are on the crystal's structure and ground state.", "Without spin–orbit coupling, a narrow gap in r²SCAN+rVV10 of a compound of Sb, Te, Hg or Tl can be too wide as well as too narrow.", "With spin–orbit coupling a gap in r²SCAN+rVV10 is usually too narrow, so it needn't be nearer the real one than the gap without."], "caution": "Some of these results are doubtful; see the notes after them.", "values": {"host_band_gap_eV": 0.91, "stable_charges": [0, -1], "transition_levels": [{"charges": "0/-1", "above_valence_band_eV": 0.03, "below_conduction_band_eV": 0.89, "kind": "shallow acceptor"}], "formation_energy_with_fermi_level_at_valence_band_top_eV": {"0": 1.47, "-1": 1.5}, "formation_energy_with_fermi_level_in_mid_gap_eV": 1.04, "growth_for_these_energies": {"favours_the_defect": "most", "chemical_potentials_from_elements_at_0_K_eV": {"Mg": -0.92, "La": -2.95}, "in_equilibrium_with": ["the phases into which the crystal would decompose, in its place", "solid LaSb from the Materials Project", "solid SrTe from the Materials Project", "solid LaSbTe from the Materials Project", "solid SrMg₂Sb₂ from the Materials Project"]}}, "structure": {"cell": {"a": 4.674, "c": 22.954}, "sites": [["Sr", "3a", 0, 0, 0], ["La", "3a", 0, 0, 0.4928], ["Sb", "3a", 0, 0, 0.7514], ["Te", "3a", 0, 0, 0.2448]], "relaxed_in": "r²SCAN+rVV10", "starting_structure": "a calculated one from the Alexandria database"}, "ground_state": {"method": "r²SCAN+rVV10", "program": "our DFT code", "energy_above_hull_meV_per_atom": 66, "magnetic_order": "none"}, "notes_on_the_results": {"notes": ["Aligned by the mean electrostatic potential, HSE06's valence-band top lies 0.13 eV below r²SCAN+rVV10's, and its conduction-band bottom 0.06 eV above r²SCAN+rVV10's, whose gap is 0.73 eV with the supercell's settings. These values leave out spin–orbit coupling, which narrows the ground state's gap by 0.20 eV. Unless it is said below, a deep level stays put while those edges move, so its depth changes by that edge's shift.", "The level (0/−1) is shallow: no deeper state of its hole was found by a search that began in PBEsol, and a hydrogen-like model with a calculated band mass of 0.58 free-electron masses binds it by roughly 0.026 eV.", "At a charge of −1, it has 3 Sb at 2.87 Å, where La had 3 Sb at 3.20 Å and 3 Te at 3.34 Å (of which 3 Te are now 3.77 to 3.81 Å away), and lies 0.7 Å off the site.", "These energies put the crystal 66 meV per atom above its competing phases of other formulas, so it is taken as level with them, which narrows the chemical potentials' range or fixes them.", "Much of the conduction-band bottom lies on La, whose 4f levels r²SCAN+rVV10 misplaces, so the defect's levels are less sure than usual.", "No growth is in equilibrium with so unstable a crystal. Its own atoms' chemical potentials are on average 0.07 eV higher than those that are used, and one element's may be many times that, which would shift the formation energies, but not the levels."]}, "run_times": {"this_property": ["Our DFT code, r²SCAN single point, 2 runs (4 atoms): 5 s (64 k-points) and 9 s (256 k-points) on 4 vCPUs (AMD EPYC).", "Our DFT code, r²SCAN single point with band energies, 3 runs (4 atoms): from 6 s (108 k-points, bands at 4 k-points) to 13 s (196 k-points, bands at 98 k-points) on 4 vCPUs (AMD EPYC), summing to 27 s.", "Our DFT code, HSE06 single point (4 atoms, 108 k-points): 15 s on 16 vCPUs (AMD EPYC).", "Our DFT code, r²SCAN DFPT Γ-point phonons, permittivity and Born charges with their ground state (4 atoms, 196 k-points, further k-points of its own for the field's response): 38 s on 16 vCPUs (AMD EPYC).", "pydefect, finite-size charge corrections, 7 runs: 2 to 3 s each on 4 vCPUs (AMD EPYC), summing to 16 s.", "Its runs, timed or not, include those on the perfect crystal, and any on an element, but not those behind its hull of competing phases."]}}